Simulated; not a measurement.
{"formula": "BaMgF4", "space_group": "Cmcm", "property": "electric field gradients and quadrupole couplings", "method": {"name": "r²SCAN", "program": "dft", "known_error": "In our tests on 74 crystals, 83 quadrupole couplings of various elements lay typically 10% from the measured ones, and within 25% four times in five, though small ones can be far off."}, "notes": ["The gradients are for atoms at rest. Vzz is the tensor's principal value of largest size. A coupling is the size of eQVzz/h, for the isotope's tabulated quadrupole moment Q (Stone, IAEA, INDC(NDS)-0833, 2021). A site's number counts its element's sites in the structure's order.", "The remaining notes are on the crystal's structure and ground state.", "A real form can lie above another if it is made at high pressure or temperature. DFT can also misrank two forms, as r²SCAN puts rutile above anatase, and hcp Co above bcc.", "The gap of a halide in r²SCAN is typically 25 to 35% too narrow, by our tests."], "caution": "The crystal's structure or ground state is in some doubt; see the notes after the results.", "values": {"sites": {"Ba": {"Vzz_1e21_V_per_m2": 8.7, "asymmetry": 0.38, "isotope": "137Ba", "quadrupole_coupling_size_MHz": 49.6, "highest_NQR_line_MHz": 25.4}, "Mg": {"Vzz_1e21_V_per_m2": 1.69, "asymmetry": 0.28, "Vzz_axis": "along a (towards a neighbouring F)", "isotope": "25Mg", "quadrupole_coupling_size_MHz": 8.16, "highest_NQR_line_MHz": 2.41}, "F1": {"Vzz_1e21_V_per_m2": 3.39, "asymmetry": 0.27}, "F2": {"Vzz_1e21_V_per_m2": 3.73, "asymmetry": 0.37}, "F3": {"Vzz_1e21_V_per_m2": 1.44, "asymmetry": 0.65}}}, "structure": {"cell": {"a": 4.153, "b": 14.263, "c": 5.751}, "sites": [["Ba", "4c", 0, 0.3563, 0.25], ["Mg", "4c", 0, 0.0914, 0.25], ["F", "4a", 0, 0, 0], ["F", "4c", 0, 0.5843, 0.25], ["F", "8f", 0, 0.1869, 0.0114]], "relaxed_in": "r²SCAN", "starting_structure": "a calculated one from the Materials Project"}, "ground_state": {"method": "r²SCAN", "program": "dft", "energy_above_hull_meV_per_atom": 12, "magnetic_order": "none"}, "notes_on_the_results": {"notes": ["The remaining notes are on the crystal's structure and ground state.", "Another structure of this formula, a measured one (COD 2104451) in space group Cmc2_1, lies 8 meV per atom below the crystal."]}, "run_times": {"this_property": ["r²SCAN single point with electric field gradients (12 atoms, 216 k-points): 7 s on 4 vCPUs (AMD EPYC)."]}}